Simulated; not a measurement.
{"molecule": "BHEt", "what": "The cross section and rate for the ionisation of ethylhydridoboron by electrons, with its polarisability, in the gas", "formula": "C2H6B", "ligands": {"Et": "ethyl"}, "about": "Each species is calculated as one molecule in vacuum, in its lowest form found. Molecules are chosen to fill series, and some have never been made.", "series": ["The ions of MHEt, in the gas", "The ions of BEtX, in the gas", "The ions of BHX, in the gas", "The ions of BHₙEt, in the gas", "The ions of BH₂₋ₙEtₙ, in the gas", "The ions of BHEtₙ, in the gas"], "method": {"structure": "The lowest form found of the neutral, a doublet, from starts that the learned potential OrbMol-v2 proposed. It was relaxed in ωB97X-D3(BJ), in PySCF.", "cross_section": "The binary-encounter-Bethe (BEB) model of Kim and Rudd (Phys. Rev. A 50, 3954), a formula with no fitted constant, on the binding and kinetic energies of Hartree–Fock orbitals from PySCF 2.15.1. Those are in def2-TZVP. The level with the largest share (100%) of the orbital that ωB97X-D3(BJ)'s ion lacks is moved to ωB97M-V's vertical ionisation energy, as is any that lies above that, and the others keep Hartree–Fock's energies, which are often too deep. The rates depend strongly on those levels, so they're rougher than the peak. It's the total over all the ions that a collision gives, but leaves out excitation followed by autoionisation. Orbitals of like energies are listed together.", "on_G₀W₀'s_levels": "The same sum, on ωB97X-D3(BJ)'s orbitals in that basis, with their binding energies from PySCF's G₀W₀ (density-fitted, by analytic continuation), and with no level moved. Each estimates a band of the photoelectron spectrum, without spin–orbit coupling, though beyond about 20 eV a real band often breaks up into satellites. Levels that DFT puts deeper than 40 eV only keep DFT's energies, and are marked so. A level's make-up is Löwdin's, in the free atoms' orbitals. Each spin has levels of its own, which only roughly stand for the ion's multiplets.", "dipole_and_polarisability": "ωB97M-V without its VV10 term, in PySCF, with all electrons in x2c-TZVPPall and diffuse functions. The polarisability is the electronic part alone, from the dipole in small static fields."}, "checks_against_measurements": ["On 13 measured peak cross sections of main-group molecules (etchants, CO2 and halides of Si, Ga, Ge and Sn), BEB on Hartree–Fock's levels is off by a mean of 1.54 Å² (20.6%), and it misses the limits that were set beforehand (20% in values, 50% in their differences, and 85% of those with the right sign). Its mean signed error is -9.8%, and its largest is 3.71 Å². Its differences between related molecules are 38% off, and 10 of the 11 that are clearly not zero have the right sign. On those 13, BEB on G₀W₀'s levels is off by 22.7%, and misses the limits too. On 7 more (alcohols, oxides of nitrogen and C2H2), which are too few to judge, the two are off by 12.5% and 20.6%, or 16.1% and 19.5% with a rough value for SiMe4.", "The rates, and the cross sections away from the peak, aren't checked.", "On 240 measured photoelectron bands up to 20 eV, of 50 small closed-shell molecules with no metal (matched in order), G₀W₀ is off by a mean of 0.24 eV (1.6%) and at most 1.0 eV, which passes the limit of 3% that was set beforehand. On 58 measured first bands of closed shells, many with heavy atoms, G₀W₀ is off by a mean of 0.15 eV (1.3%) and at most 0.5 eV, which passes the limit of 3% that was set beforehand. Radicals' aren't checked.", "On 16 measured polarisabilities (of hydrides, halides, three metallocenes and OsO4), ωB97M-V is off by a mean of 0.31 Å³ (3.6%), which passes the limit of 6% that was set beforehand, as do its trends. It had no case like this one, so this counts as unchecked."], "vertical_ionisation_energy_eV": {"ωB97M-V": 7.74, "PBE0-D3(BJ)": 7.96, "r²SCAN-D4": 8.03, "B2GP-PLYP-D3(BJ)": 7.85, "CCSD(T)": 7.86}, "Hartree–Fock_orbitals_[binding_eV,kinetic_eV,electrons]": [[8.7, 23.1, 1, "moved to the ionisation energy"], [12.5, 30.5, 1], [12.8, 30.2, 1], [13.4, 27.6, 2], [13.8, 30.8, 1], [14.1, 30.6, 1], [15.7, 24.6, 2], [16.4, 23.9, 2], [16.7, 26.4, 1], [17.8, 26.8, 1], [23.3, 33.9, 2], [27.9, 34.5, 2], [207.1, 296.8, 2], [305.1, 435.9, 4]], "BEB_cross_section_Å²": {"8 eV": 0.0369, "10 eV": 0.34, "12 eV": 0.61, "15 eV": 1.28, "20 eV": 3.06, "30 eV": 5.7, "50 eV": 7.77, "70 eV": 8.12, "100 eV": 7.8, "200 eV": 6.05, "500 eV": 3.49, "1000 eV": 2.1}, "its_peak": {"eV": 70, "Å²": 8.12}, "BEB_rate_coefficient_for_Maxwellian_electrons_m³_per_s": {"kT = 2 eV": {"value": 3.7e-16, "with_the_methods'_highest_and_lowest_ionisation_energies": [3.1e-16, 3.7e-16]}, "kT = 3 eV": {"value": 2.2e-15, "with_the_methods'_highest_and_lowest_ionisation_energies": [2e-15, 2.2e-15]}, "kT = 5 eV": {"value": 1.2e-14, "with_the_methods'_highest_and_lowest_ionisation_energies": [1.1e-14, 1.2e-14]}, "kT = 10 eV": {"value": 5.8e-14, "with_the_methods'_highest_and_lowest_ionisation_energies": [5.7e-14, 5.8e-14]}}, "on_G₀W₀'s_levels": {"G₀W₀_levels_[binding_eV,kinetic_eV,electrons,make-up]": [[8.1, 23.4, 1, "69% B 2p"], [12.0, 31.0, 1, "47% C 2p, 28% H 1s"], [12.2, 30.9, 1, "47% C 2p, 29% H 1s"], [13.0, 28.2, 2, "52% C 2p, 45% H 1s"], [13.3, 31.2, 2, "66% C 2p, 24% H 1s"], [15.0, 25.4, 2, "48% C 2p, 32% H 1s"], [15.6, 24.3, 2, "64% C 2p, 30% H 1s"], [15.9, 27.2, 1, "44% C 2p, 27% H 1s"], [16.5, 27.5, 1, "36% C 2p, 30% B 2s"], [21.0, 34.7, 2, "37% C 2s, 33% H 1s"], [24.5, 35.3, 2, "59% C 2s, 26% H 1s"], [186.9, 296.3, 2, "99% B 1s", "DFT's"], [279.3, 435.5, 4, "99% C 1s", "DFT's"]], "BEB_cross_section_Å²": {"10 eV": 0.265, "12 eV": 0.518, "15 eV": 1.33, "20 eV": 3.35, "30 eV": 6.21, "50 eV": 8.35, "70 eV": 8.68, "100 eV": 8.31, "200 eV": 6.42, "500 eV": 3.69, "1000 eV": 2.22}, "its_peak": {"eV": 68, "Å²": 8.68}, "BEB_rate_coefficient_for_Maxwellian_electrons_m³_per_s": {"kT = 2 eV": 3.3e-16, "kT = 3 eV": 2.2e-15, "kT = 5 eV": 1.3e-14, "kT = 10 eV": 6.3e-14}, "agreement": "Its first level, at 8.06 eV, is 4% above ωB97M-V's vertical ionisation energy. Its peak is 7% above that on Hartree–Fock's levels, and its rate at kT = 3 eV is 2% below theirs."}, "in_ωB97M-V": {"dipole_moment_D": 1.18, "mean_polarisability_Å³": 6.86}, "atoms_in_ωB97X-D3(BJ)_Å": "B 0.000 0.000 0.000; H 0.407 0.537 -0.991; C -0.781 -1.985 1.570; C -0.209 -1.515 0.229; H -0.867 -3.074 1.610; H -1.774 -1.561 1.738; H -0.144 -1.664 2.398; H -0.828 -1.873 -0.609; H 0.776 -1.975 0.043", "run_times": ["ωB97X-D3(BJ) relaxations of a neutral species, with its vibrations, and its single points in four functionals and with spin–orbit coupling, and its ions at that structure, its Hartree–Fock orbitals and its dipole in small fields, in PySCF (9 atoms): 247 s on 4 vCPUs (AMD EPYC).", "ωB97X-D3(BJ) single points of a neutral and its cation, with the neutral's Hartree–Fock orbitals and G0W0 levels, in PySCF (9 atoms): 20 s on 4 vCPUs (AMD EPYC)."]}